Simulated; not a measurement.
{"formula": "FePdPtAu", "space_group": "P4mm", "property": "plasma frequency and Fermi velocity", "method": {"name": "r²SCAN", "program": "The DFT code and BoltzTraP2 26.3.1", "known_error": "In our tests on 28 metals, its plasma frequencies missed the measured ones by 13% in the median and were mostly too high, most of all in the magnets Fe and FeSn, at 1.7 and 2.6 times the measured."}, "notes": ["BoltzTraP2 interpolated the bands from 315 irreducible k-points. The sums over the Fermi surface are at 300 K, without spin–orbit coupling. The plasma frequency is Drude's, unscreened. All electrons are taken to have one mean free path λ, which isn't calculated. Correlations that make electrons heavier are left out.", "These are the figures of the magnetic order that is given, and can change much with that order.", "The remaining notes are on the crystal's structure and ground state.", "r²SCAN puts the magnetic metals Cr, Fe and Co too low in energy beside many of their compounds, so one that has been made can seem unstable, most of all where that element is among its competing phases.", "r²SCAN can give a metal moments that are too large, or that the real one lacks, and can choose the wrong order."], "values": {"plasma_frequency_eV": 6.08, "rms_fermi_velocity_1e5_m_per_s": 6.73, "resistivity_times_mean_free_path_1e-16_ohm_m2": 11.0, "lowest_plasma_frequency_eV": 5.98, "highest_plasma_frequency_eV": 6.13, "resistivity_times_mean_free_path_along_best_axis_1e-16_ohm_m2": 10.7, "resistivity_times_mean_free_path_along_worst_axis_1e-16_ohm_m2": 11.7, "spin_polarisation_of_current_percent": 48}, "structure": {"cell": {"a": 2.878, "c": 7.334}, "sites": [["Fe", "1a", 0, 0, 0], ["Pd", "1b", 0.5, 0.5, 0.2243], ["Pt", "1b", 0.5, 0.5, 0.7809], ["Au", "1a", 0, 0, 0.4984]], "relaxed_in": "r²SCAN", "starting_structure": "a calculated one from the Alexandria database"}, "ground_state": {"method": "r²SCAN", "program": "dft", "energy_above_hull_meV_per_atom": 43, "magnetic_order": "ferromagnetic"}, "notes_on_the_results": {"notes": ["The plasma frequency is 6.13 eV in the ab plane and 5.98 along c, with a root mean square of 6.08.", "The resistivity times λ is 10.7 × 10⁻¹⁶ Ω m² in the ab plane and 11.7 along c, with a harmonic mean of 11.0.", "The mean plasma frequency is 5.24 eV for the majority spin and 3.09 eV for the minority spin, which add in squares. In these sums the two spins have 0.12 and 0.36 states per eV and atom, with root-mean-square velocities of 11.5 and 3.96 × 10⁵ m/s. With one relaxation time, the current's spin polarisation is 48%, in favour of the majority spin."]}, "run_times": {"this_property": ["r²SCAN single point with band energies, 3 runs (4 atoms, 3,468 k-points, spin-polarised): from 16 s (bands at 126 k-points) to 30 s (bands at 320 k-points) on 16 vCPUs (AMD EPYC), summing to 73 s.", "BoltzTraP2, band interpolation and Boltzmann transport, 2 runs (4 atoms, 11 bands): 23 s (126 irreducible k-points) and 26 s (315 irreducible k-points) on 4 vCPUs (AMD EPYC).", "Together these used 23 vCPU-minutes."]}}